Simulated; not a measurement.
{"material": "A free film of polar orthorhombic (Pca2₁) Hf0.5Zr0.5O2 with (100) faces, 6 layers of cations thick, at -3% biaxial strain, bare", "series": ["A free film of polar orthorhombic (Pca2₁) Hf0.5Zr0.5O2 with (100) faces, 6 layers of cations thick, bare. What changes is the strain.", "A free film of a compound in the phase polar orthorhombic (Pca2₁) with (100) faces, 6 layers of cations thick, at -3% biaxial strain, bare. What changes is the compound.", "A free film of Hf0.5Zr0.5O2 with faces that come from the fluorite cube's {100}, 6 layers of cations thick, at -3% biaxial strain, bare. What changes is the phase and its face."], "method": "Plane-wave PAW DFT in VASP 6.6.1, with static nuclei and a 600 eV cutoff, on a neutral periodic film of Zr6Hf6O24 with 14 Å of vacuum and a dipole correction. It was cut from the crystal's r²SCAN+rVV10 structure (indexed on a cell of 5.248, 5.039 and 5.061 Å at 90.0°, 90.2° and 90.0°), with a face of 4.888 × 4.910 Å at 90.0°. Hf and Zr fill alternate planes, which cross the film. Energies are on a 2×2 k-mesh that is shifted off Γ. Levels are on a 2×2 one with Γ, which can miss a band's edge, and so are HSE06's energies, as differences from r²SCAN+rVV10's. One-shot HSE06 is HSE06's energy and levels on r²SCAN+rVV10's orbitals, without self-consistency. There is no vibrational energy, substrate or electrode. The learned potential PET-MAD, with an electrostatic term of ours, relaxed 344 arrangements of a face on 1 cut between the layers of cations, with the inside held, and then 10 whole films. It also relaxed 17 starts made from the forms that like films take at another thickness or strain, in a smaller cell or in a like compound, or from its own with Hf and Zr exchanged. With steps from PET-MAD, r²SCAN+rVV10 relaxed 1 structure. No larger cell was searched, and no other phase unless this film or a like one fell into it. Every atom was free, with no symmetry. The other functionals' values are single points on that structure and on its crystal's. By our own marks, a film keeps its phase if at most a twentieth of its middle layers' bonds break, as few are new, and as vectors they lie within 0.35 Å of the crystal's on average. A bond that moves by over 1.2 Å counts as broken.", "known_errors": ["r²SCAN+rVV10's bare surface energies, as means over Wulff shapes, against 17 measured on oxides, nearly all by calorimetry on powders: 28% off on average (our mark is 25%), and 7 are too large in size; the changes between them are 79% off (mark 50%), and 37 of 49 go the right way. This missed our marks. The measurements disagree too: monoclinic ZrO2 has 3.45 J/m² by its heat of solution (Radha et al., 2009), and 1.93 by that of adsorbing water (Drazin and Castro, 2015).", "r²SCAN+rVV10's shifts of the outer atoms, against 18 from diffraction on TiO2, Al2O3, MgO and ZnO: 64% off on average (our mark is 40%), and 12 are too large in size; 16 of 18 have the right sign. This missed our marks.", "The crystals' ionisation energies in HSE06, one-shot or self-consistent, against 9 from photoemission on oxides and GaN: 7% off on average (our mark is 10%), and 3 are too large in size; the changes between them are 71% off (mark 50%), and 24 of 27 go the right way. This missed our marks.", "A search with twice the effort, from another seed, found a lower form, by over 0.02 J/m², in 0 of 40 bare films that keep their phase. The largest gain was 0.00 J/m², or 0% of their mean surface energy.", "The records give the forms so found, but a film with no such start may have missed as much.", "In PBEsol, Quantum ESPRESSO's energies for each area differ from VASP's by 1.1% on average, in 82 of our bare films.", "On average over the 306 of our bare Hf0.5Zr0.5O2 films that had both, one-shot HSE06 differs from self-consistent HSE06 by 0.2% in the energy for each area, +0.05 eV (+0.6%) in the ionisation energy and +0.13 eV (+2.4%) in the gap."], "thickness_at_the_crystal's_density_nm": 1.61, "r²SCAN+rVV10_phase": "Of the 42 bonds that its middle has as cut, it has broken 0, and it has made 0 new. As vectors they lie 0.10 Å from the crystal's. The coordination there is 6.7. So it keeps its phase.", "energies": {"about": "The film's energy over that of its crystal under the same strain, for the area of its two faces, so it's their mean.", "surface_energy_J_per_m2": {"r²SCAN+rVV10": 1.952, "r²SCAN": 1.657, "PBEsol": 1.599, "LDA": 1.892, "one-shot HSE06": 1.489, "HSE06": 1.484, "spread_as_percent_of_the_main_value": 24}, "the_compound's_usual_phase": "monoclinic (P2₁/c)", "the_film's_energy_over_that_phase's_crystal_meV_per_cation": {"r²SCAN+rVV10": 604.4, "r²SCAN": 561.6, "PBEsol": 524.0, "LDA": 549.7, "one-shot HSE06": 522.7, "HSE06": 522.2}, "its_own_crystal's_part_of_that_meV_per_cation": {"r²SCAN+rVV10": 117.1, "r²SCAN": 148.0, "PBEsol": 124.8, "LDA": 77.3, "one-shot HSE06": 151.1, "HSE06": 151.7}}, "r²SCAN+rVV10_stress": {"about": "The film's stress beyond its crystal's, as the mean of its two faces. It's positive where a face would shrink, and x is along the cell's first axis.", "surface_stress_N_per_m": {"xx": 0.38, "yy": -0.17, "xy": -5.02}, "the_crystal's_own_GPa": {"xx": -12.05, "yy": -12.08, "xy": 0.02}}, "r²SCAN+rVV10_polarisation": {"the_crystal's_bound_charge_by_formal_charges": "0.04 e on each face of the cell (2 μC/cm²), positive on the top", "cations'_mean_shift_against_the_anions_along_x_y_and_the_normal_A": {"in_the_crystal": [0.0, -0.341, 0.012], "in_the_film's_middle": [0.006, -0.301, 0.005]}, "about_that_shift": "The film's is the crystal's, plus the mean change in each middle cation's offset from the centre of the 8 anions that are its nearest in the unstrained crystal.", "that_shift_in_the_middle_along_the_crystal's_as_percent_of_it": 88}, "levels_eV": {"the_top's_vacuum_over_the_bottom's": {"r²SCAN+rVV10": -0.18, "r²SCAN": -0.18, "PBEsol": -0.16, "LDA": -0.15, "HSE06": -0.18}, "about_the_edges": "Against the vacuum beside each face. The film's own edges are its last filled and first empty levels, wherever in the film they lie. The crystal's edges are those of the bulk, placed by the mean potential at the middle layers' cations, so they leave out surface states and confinement.", "the_film's_own_edges": {"r²SCAN+rVV10": {"top": {"ionisation_energy": 7.68, "electron_affinity": 3.61}, "bottom": {"ionisation_energy": 7.86, "electron_affinity": 3.79}, "gap": 4.07}, "one-shot HSE06": {"top": {"ionisation_energy": 8.45, "electron_affinity": 3.16}, "bottom": {"ionisation_energy": 8.63, "electron_affinity": 3.34}, "gap": 5.29}, "HSE06": {"top": {"ionisation_energy": 8.42, "electron_affinity": 3.22}, "bottom": {"ionisation_energy": 8.6, "electron_affinity": 3.4}, "gap": 5.2}}, "the_crystal's_edges": {"r²SCAN+rVV10": {"top": {"ionisation_energy": 7.97, "electron_affinity": 3.42}, "bottom": {"ionisation_energy": 8.15, "electron_affinity": 3.6}, "gap": 4.55}, "one-shot HSE06": {"top": {"ionisation_energy": 8.71, "electron_affinity": 2.96}, "bottom": {"ionisation_energy": 8.9, "electron_affinity": 3.14}, "gap": 5.76}, "HSE06": {"top": {"ionisation_energy": 8.73, "electron_affinity": 3.05}, "bottom": {"ionisation_energy": 8.91, "electron_affinity": 3.23}, "gap": 5.68}}}, "r²SCAN+rVV10_structure": {"about": "Coordinations are Hoppe's effective ones, with their weighted bond lengths. An anion's charge is Bader's, with its hydrogens'. A face's anions are those down to 1.2 Å under its outer layer of cations.", "space_group_within_0.05_A": "P1", "its_cut_leaves_two_like_faces": true, "the_crystal": {"coordination": 6.8, "bond_A": 2.122, "bader_charge_e": 2.66, "anions": ["4 O on 3 cations at 2.10 Å, -1.33 e", "4 O on 4 cations at 2.16 Å, -1.33 e"]}, "layers_of_cations_from_the_top": {"coordination": [4.9, 6.3, 6.7, 6.7, 6.3, 4.9], "bond_A": [2.033, 2.1, 2.114, 2.114, 2.1, 2.031], "bader_charge_e": [2.58, 2.65, 2.66, 2.66, 2.65, 2.58]}, "spacings_between_them_A": [2.723, 2.701, 2.693, 2.702, 2.735], "their_changes_from_the_crystal's_percent": [1.6, 0.8, 0.5, 0.9, 2.1], "each_face's_anions_and_any_foreign_ones_inside": {"top": ["2 O on 2 cations at 1.99 Å, -1.26 e", "1 O on 3 cations at 2.05 Å, -1.30 e", "1 O on 4 cations at 2.20 Å, -1.33 e"], "bottom": ["2 O on 2 cations at 2.00 Å, -1.26 e", "1 O on 3 cations at 2.05 Å, -1.29 e", "1 O on 4 cations at 2.20 Å, -1.34 e"]}, "cell_A": [[4.888, 0.0, 0.0], [0.0, 4.91, 0.0], [0.0, 0.0, 29.7]], "fractional_positions": {"O": "0.4994 0.9833 0.7642; 0.0191 0.5257 0.7568; 0.9499 0.0695 0.7007; 0.4762 0.4838 0.6912; 0.4689 0.9873 0.6749; 0.9411 0.5852 0.6613; 0.0745 0.1032 0.6112; 0.5449 0.4840 0.5959; 0.5481 0.9874 0.5864; 0.0820 0.6084 0.5682; 0.9281 0.1148 0.5213; 0.4588 0.4851 0.5039; 0.4588 0.9883 0.4964; 0.9231 0.6132 0.4773; 0.0777 0.1142 0.4305; 0.5477 0.4881 0.4138; 0.5453 0.9907 0.4044; 0.0795 0.6059 0.3874; 0.9429 0.0979 0.3381; 0.4736 0.4898 0.3253; 0.4730 0.9914 0.3086; 0.9524 0.5789 0.2979; 0.0059 0.0349 0.2421; 0.4985 0.4810 0.2358", "Hf": "0.2615 0.2351 0.7308; 0.7376 0.2357 0.6419; 0.2736 0.2360 0.5513; 0.7335 0.2389 0.4606; 0.2726 0.2440 0.3695; 0.7394 0.2577 0.2763", "Zr": "0.7406 0.7495 0.7250; 0.2690 0.7383 0.6305; 0.7354 0.7375 0.5392; 0.2715 0.7382 0.4486; 0.7404 0.7429 0.3577; 0.2598 0.7464 0.2667"}}, "run_times": ["a crystal's r²SCAN+rVV10 relaxation in VASP, with steps from PET-MAD, 2 runs (12 atoms): 255 to 281 s each on 16 vCPUs (AMD EPYC, Intel Xeon).", "a crystal's r²SCAN+rVV10 relaxation in VASP, with steps from PET-MAD (12 atoms): 968 s on 8 vCPUs (AMD EPYC).", "a search of the faces with the learned potential PET-MAD, 2 runs (36 atoms): 124 to 169 s each on 16 vCPUs (AMD EPYC).", "a film's r²SCAN+rVV10 relaxation in VASP, with steps from PET-MAD (36 atoms): 815 s on 16 vCPUs (AMD EPYC).", "relaxations with the learned potential PET-MAD, 2 runs (36 atoms): 28 to 40 s each on 8 vCPUs (AMD EPYC, Intel Xeon).", "a film's single points in VASP, in r²SCAN+rVV10, r²SCAN, PBEsol and the LDA, with Bader's charges by critic2 (36 atoms): 495 s on 16 vCPUs (AMD EPYC).", "a film's one-shot HSE06 single point in VASP, after one in r²SCAN+rVV10 (36 atoms): 489 s on 16 vCPUs (AMD EPYC).", "a film's HSE06 single point in VASP, after one in r²SCAN+rVV10 (36 atoms): 2,151 s on 32 vCPUs (AMD EPYC).", "a crystal's single points in VASP, in r²SCAN+rVV10, r²SCAN, PBEsol and the LDA, with Bader's charges by critic2, 2 runs (12 atoms): 170 to 179 s each on 8 vCPUs (AMD EPYC).", "a crystal's one-shot HSE06 single point in VASP, after one in r²SCAN+rVV10, 4 runs (12 atoms): 130 to 210 s each on 8 vCPUs (AMD EPYC).", "a crystal's HSE06 single point in VASP, after one in r²SCAN+rVV10, 2 runs (12 atoms): 757 to 836 s each on 16 vCPUs (AMD EPYC).", "a crystal's single points in VASP, in r²SCAN+rVV10, r²SCAN, PBEsol and the LDA, with Bader's charges by critic2, 2 runs (12 atoms): 169 to 322 s each on 16 vCPUs (AMD EPYC).", "a crystal's HSE06 single point in VASP, after one in r²SCAN+rVV10, 2 runs (12 atoms): 929 to 1,161 s each on 32 vCPUs (AMD EPYC)."]}